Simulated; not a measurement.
{"formula": "CdGa4Sb4Se", "space_group": "R3m", "property": "surface energy and band edges", "of": {"face": "(0 1 -1 20)", "terminations": ["half a plane of Se, with CdGa4Sb4 at 1.97 Å beneath it as cut", "half a plane of Se, with CdGa4Sb4 at 0.19 Å beneath it as cut"]}, "method": {"name": "r²SCAN+rVV10 on a slab", "program": "dft"}, "notes": ["The cut leaves half of one plane on each side, and a face that ends in a whole plane can have very different values.", "The cut breaks 5.3 Ga–Sb (2.63 to 2.65 Å), 1.9 Cd–Se (2.69 Å), 0.8 Cd–Sb (2.77 Å) and 0.4 Ga–Se (2.44 Å) bonds per nm², for the two new faces together.", "The slab's two sides differ, so its energy and stress are their means, and any pair of numbers is in the order of the terminations.", "The slab is bare and stoichiometric. A learned potential (PET-OMat) chose its cut.", "The values leave out spin–orbit coupling.", "The remaining notes are on the crystal's structure and ground state.", "The ground state's two gaps alone don't show whether spin–orbit coupling has inverted the bands.", "With spin–orbit coupling a gap in r²SCAN+rVV10 is usually too narrow, unless the bands are inverted, so it needn't be nearer the real one than the gap without."], "caution": "Some of these results are doubtful; see the notes after them.", "structure": {"cell": {"a": 4.312, "c": 53.007}, "sites": [["Cd", "3a", 0, 0, 0], ["Ga", "3a", 0, 0, 0.1981], ["Ga", "3a", 0, 0, 0.3986], ["Ga", "3a", 0, 0, 0.5979], ["Ga", "3a", 0, 0, 0.7982], ["Sb", "3a", 0, 0, 0.1481], ["Sb", "3a", 0, 0, 0.5479], ["Sb", "3a", 0, 0, 0.7481], ["Sb", "3a", 0, 0, 0.9478], ["Se", "3a", 0, 0, 0.3526]], "relaxed_in": "r²SCAN+rVV10", "starting_structure": "a calculated one, made by putting other elements into a structure from the Materials Project or the Crystallography Open Database and relaxing it with the learned potential PET-OMat", "slab": {"atoms": 160, "thickness_A": 17.3, "surface_cell": {"a": 8.62, "b": 30.53, "gamma": 90.0}}}, "values": {"mean_surface_energy_J_per_m2": null, "ionisation_energy_eV": null, "electron_affinity_eV": null}, "ground_state": {"method": "r²SCAN+rVV10", "program": "dft", "energy_above_hull_meV_per_atom": 7, "magnetic_order": "none"}, "notes_on_the_results": {"notes": ["As cut, the slab has an electric field inside, from a polar cut or from charge that passes between its sides, and it wasn't relaxed. Another termination of this face needn't have one. Such a field tilts a slab's levels, and makes its energy depend on its thickness. So its figures are unreliable, and none is given as a value.", "The remaining notes are on the crystal's structure and ground state.", "In r²SCAN+rVV10, a gap as narrow as this crystal's is often half the real one, or less."], "on_the_method": {"known_error": "None applies, since it gives no value."}}, "run_times": {"this_property": ["The learned potential PET-OMat, first guess at the structure, which DFT may not use (10 atoms): 9 s on 4 vCPUs (AMD EPYC).", "The learned potential PET-OMat, screening and relaxations of candidate slabs, 5 runs (at most 128 atoms): from 18 s (1 face) to 7.5 min (14 faces) on 16 vCPUs, summing to 12 min.", "r²SCAN+rVV10 relaxation in a fixed cell, 4 runs (6 k-points, cell with vacuum): from 47 s (50 atoms, 4 steps) to 2.5 min (80 atoms, 4 steps) on 16 vCPUs (AMD EPYC), summing to 6.5 min.", "r²SCAN+rVV10 single point, 9 runs: from 13 s (10 atoms, 98 k-points) to 3.0 min (10 atoms, 676 k-points) on 4 vCPUs, summing to 11 min.", "r²SCAN+rVV10 single point, 25 runs: from 19 s (20 atoms, 49 k-points, cell with vacuum) to 14 min (100 atoms, 28 k-points, cell with vacuum) on 16 vCPUs, summing to 1.7 h.", "r²SCAN+rVV10 single point (160 atoms, 14 k-points, cell with vacuum): 11 min on 32 vCPUs (AMD EPYC).", "r²SCAN+rVV10 single point with band energies, 2 runs (80 atoms, cell with vacuum): 4.6 min (7 k-points, bands at 15 k-points) and 6.6 min (8 k-points, bands at 17 k-points) on 16 vCPUs (AMD EPYC).", "r²SCAN+rVV10 single point with band energies, 2 runs (10 atoms, bands at 1 k-point): 10 s (64 k-points) and 17 s (100 k-points) on 4 vCPUs.", "HSE06 single point with band energies (10 atoms, 64 k-points, bands at 3 k-points): 59 s on 16 vCPUs (AMD EPYC).", "HSE06 single point (50 atoms, 3 k-points, cell with vacuum): 37 min on 16 vCPUs (AMD EPYC).", "HSE06 single point (50 atoms, 4 k-points, cell with vacuum): 50 min on 32 vCPUs (AMD EPYC).", "Together these used 79 vCPU-hours.", "These runs were for 10 cuts of its faces together."]}}